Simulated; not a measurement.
{"formula": "LaTaO4", "space_group": "P2_1/c", "property": "point defect", "of": {"defect": "W on Ta's site"}, "method": {"name": "r²SCAN supercell at one k-point, searched from several starting structures in PBEsol, relaxed in VASP, given its energies by single points in our DFT code, corrected for its size, and set against HSE06's band edges", "program": "VASP 6.6.1 for the supercells' structures, with our DFT code for their energies, our DFT code for the band edges and the permittivity, and pydefect 0.10.1 for the correction", "known_error": "Twenty donors' levels were 0.15 eV from measured ones on average, but the seven deeper than 0.1 eV were 0.4 off and the worst 1.4; formation energies were 0.5 eV off for Schottky and Frenkel pairs, nearly all in halides, and a like calculation of neutral oxygen vacancies was 0.8 eV off. All those tests but the oxygen vacancies' had VASP's energies for the supercells, and not our DFT code's. The cells weren't relaxed again in our DFT code, which would usually change the energies only slightly. A capture's relaxation and emission peak are more sensitive to that."}, "notes": ["Charges from +1 to −3 were calculated, in a supercell of 48 atoms whose images lie 9.5 Å apart. There, at one mean-value k-point, away from Γ, VASP relaxed 20 defect structures with PBEsol, and then, with r²SCAN, the best at each charge that the defect held. A relaxation stops, often at its first step in the second functional, once it is predicted to gain under 4 meV more in the first or 8 meV in the second, and that gain is counted. One that runs out of steps may have up to 50 meV left. The size correction (after Kumagai and Oba) uses a static permittivity of 28 to 120 by axis.", "Spin–orbit coupling is left out, though it is strong in the 5d shell of W, so any level or spin that involves that shell is less sure.", "The remaining notes are on the crystal's structure and ground state.", "In a wide-gap oxide of Ti, V, Nb, Ta, Mo or W, the gap in r²SCAN is typically 0 to 15% below the measured edge of absorption, by our tests."], "caution": "Some of these results are doubtful; see the notes after them.", "structure": {"cell": {"a": 7.67, "b": 5.576, "c": 7.822, "beta": 101.4}, "sites": [["La", "4e", 0.1552, 0.2275, 0.4027], ["Ta", "4e", 0.3329, 0.7344, 0.197], ["O", "4e", 0.1183, 0.5171, 0.1686], ["O", "4e", 0.1649, -0.01, 0.1368], ["O", "4e", 0.332, 0.6662, 0.9479], ["O", "4e", 0.4474, 0.083, 0.7894]], "relaxed_in": "r²SCAN", "starting_structure": "a measured one from the Crystallography Open Database"}, "values": {"host_band_gap_eV": 5.03, "stable_charges": [1, 0, -1, -2], "transition_levels": [{"charges": "+1/0", "above_valence_band_eV": 3.97, "below_conduction_band_eV": 1.06}, {"charges": "0/-1", "above_valence_band_eV": 4.14, "below_conduction_band_eV": 0.89}, {"charges": "-1/-2", "above_valence_band_eV": 4.77, "below_conduction_band_eV": 0.26}], "formation_energy_with_fermi_level_at_valence_band_top_eV": {"+1": -3.35, "0": 0.62, "-1": 4.76, "-2": 9.52}, "formation_energy_with_fermi_level_in_mid_gap_eV": -0.84, "growth_for_these_energies": {"favours_the_defect": "most", "chemical_potentials_from_elements_at_0_K_eV": {"W": 0.0, "Ta": -3.04}, "in_equilibrium_with": ["elemental W", "solid La₂WO₆ from the Materials Project", "solid La₇Ta₃W₄O₃₀ from the Materials Project"]}, "unpaired_electrons": {"+1": 0, "0": 1, "-1": 2, "-2": 3}, "capture_of_a_carrier": {"charge_before": 0, "captures": "hole", "zero_phonon_line_eV": 3.97, "relaxation_energy_eV": 0.94, "mean_phonon_energy_meV": 85, "huang_rhys_factor": 11.0, "classical_barrier_to_nonradiative_capture_eV": 2.44, "emission_peak_if_radiative_eV": 3.03, "emission_width_at_300_K_eV": 0.69}}, "ground_state": {"method": "r²SCAN", "program": "our DFT code", "energy_above_hull_meV_per_atom": 0, "magnetic_order": "none"}, "notes_on_the_results": {"notes": ["Aligned by the mean electrostatic potential, HSE06's valence-band top lies 0.71 eV below r²SCAN's, and its conduction-band bottom 0.35 eV above r²SCAN's, whose gap is 3.97 eV with the supercell's settings. These values leave out spin–orbit coupling, which narrows the ground state's gap by 0.05 eV. Unless it is said below, a deep level stays put while those edges move, so its depth changes by that edge's shift.", "The formation energies and levels are from single points in our DFT code with r²SCAN, at the same k-point, on the structures that VASP relaxed: the perfect cell's and the defect's at charges of +1, 0, −1, −2 and −3. The elements' energies are our DFT code's too, as the chemical potentials are. The structures, the spins, the orbitals that decide which states count and the relaxation that follows a capture are VASP's. So are r²SCAN's own gap and band edges above, and the energy by which the perfect crystal traps a carrier, which therefore compares only roughly with the energies here.", "At a charge of +1, it has 6 O at 1.87 to 1.98 Å, where Ta had 6 O at 1.92 to 2.04 Å. At a charge of 0, with one unpaired electron and 74% of the atoms' spin on one W, it has 6 O at 1.88 to 2.05 Å, where Ta had 6 O at 1.92 to 2.04 Å. At a charge of −1, with two unpaired electrons and 74% of the atoms' spin on one W, it has 6 O at 1.93 to 2.05 Å, where Ta had 6 O at 1.92 to 2.04 Å. At a charge of −2, with three unpaired electrons and 73% of the atoms' spin on one W, it has 6 O at 2.05 to 2.09 Å, where Ta had 6 O at 1.92 to 2.04 Å.", "At a charge of 0 the defect can capture a hole from the valence-band top, which frees 3.97 eV. The atoms then move, by 1.9 amu^½ Å in mass-weighted distance, and give 0.94 eV to phonons, so the emission peaks at 3.03 eV. Of that relaxation, 0.46 eV is the correction for the cell's size, mostly for the ions' polarisation beyond it. The motion and its forces are only those within the cell. By the forces that set off that motion, the phonons' mean energy is 85 meV, and so the Huang–Rhys factor is 11. That makes the band 0.67 eV wide at half its height in the cold, and 0.69 eV at 300 K. The two states' parabolas cross 2.4 eV up, which is the classical barrier to capture without light. Any error in HSE06's gap passes into these energies. Stiff modes rule the phonons' mean energy, so the Huang–Rhys factor is a lower bound. This isn't the light of a transition within W's own d or f shells, which wasn't calculated. The hole is taken from its band's edge, though by this method it first traps itself in this crystal, by 0.70 eV, which would lower the zero-phonon line by as much. In our tests in GaN, this method's emission peaks were 0.15 to 0.9 eV too low.", "Where W has a partly filled d or f shell, its levels are less sure, since r²SCAN misplaces such a shell. That near the conduction-band bottom, and at so high a charge, (−1/−2) may not lie in the gap at all, given the error of the correction for the cell's size.", "These numbers aren't settled, and are only for information. With the Fermi level at the valence-band top, the formation energy came out at 15.65 eV at a charge of −3.", "O₂ is taken as no richer than at 1000 K and 1 bar, and all else is at 0 K. With the Fermi level less than 3.35 eV above the valence-band top, or less than 0.27 eV below the conduction-band bottom, its energy is below zero, so it would form until it had pushed the Fermi level back.", "The level (−1/−2) lies inside r²SCAN's own conduction band, and would leave the gap if it moved with that edge to HSE06's. The charge 0 is stable by only 0.08 eV, which is within this method's error, so it may not be stable at all. Each charge's spin was chosen at a k-point that splits degenerate levels, and in PBEsol unless another came close there, so a higher one may be the true one. Only the nearest neighbours are listed, so longer bonds may be left out. In such a compound of Ta, HSE06's gap may be too wide as well as too narrow, and the levels' depths err with it. The edges' error also passes into the formation energies of charged states, and of those with a shallow or localised carrier."]}, "run_times": {"this_property": ["Our DFT code, r²SCAN single point, 7 runs: from 9 s (24 atoms, 32 k-points) to 1.7 min (48 atoms, 1 k-point, spin-polarised) on 4 vCPUs, summing to 3.4 min.", "Our DFT code, HSE06 single point with band energies (24 atoms, 18 k-points, bands at 5 k-points): 2.4 min on 16 vCPUs (AMD EPYC).", "Our DFT code, r²SCAN single point with band energies (24 atoms, 54 k-points, bands at 4 k-points): 18 s on 4 vCPUs (Intel Xeon Platinum 8488C).", "Our DFT code, r²SCAN DFPT Γ-point phonons, permittivity and Born charges with their ground state (24 atoms, 32 k-points, further k-points of its own for the field's response): 7.3 min on 4 vCPUs (Intel Xeon Platinum 8488C).", "Our DFT code, r²SCAN DFPT Γ-point phonons with their ground state (24 atoms, 120 k-points): 90 s on 16 vCPUs (AMD EPYC).", "pydefect, finite-size charge corrections, 24 runs: 2 to 3 s each on 4 vCPUs, summing to 50 s.", "Its runs, timed or not, include those on the perfect crystal, and any on an element, but not those behind its hull of competing phases."]}}